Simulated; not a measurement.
{"formula": "RuRhZnSn", "space_group": "F-43m", "property": "surface energy and work function", "of": {"face": "(1 0 0)", "terminations": ["RuRh, with ZnSn at 1.55 Å beneath it as cut", "ZnSn, with RuRh at 1.55 Å beneath it as cut"]}, "method": {"name": "r²SCAN on a slab", "program": "dft", "known_error": "In our r²SCAN tests, work functions were 0.2 eV too low on average and up to 0.7 (37 faces of 16 crystals), and five elements' mean surface energies within 21% of measurement; compounds' are untested."}, "notes": ["The surface stress is rough: in our test on one face of a metal, it went from 0.8 to 1.9 N/m with the mesh and the thickness.", "The cut breaks 10.4 Rh–Sn (2.68 Å), 10.4 Rh–Zn (2.68 Å), 10.4 Ru–Rh (3.10 Å), 10.4 Ru–Sn (2.68 Å), 10.4 Ru–Zn (2.68 Å) and 10.4 Zn–Sn (3.10 Å) bonds per nm², for the two new faces together.", "The slab's two sides differ, so its energy and stress are their means, and any pair of numbers is in the order of the terminations.", "The slab is bare and stoichiometric. A learned potential (PET-OMat) chose its cut and starting positions, from which r²SCAN relaxed it, with its middle held. A reconstruction may have been missed, and no other thickness was tried.", "The values leave out spin–orbit coupling."], "values": {"mean_surface_energy_J_per_m2": 2.35, "work_function_eV": [4.13, 4.0], "mean_tensile_surface_stress_averaged_over_directions_N_per_m": 1.3, "outer_atoms_move_out_from_slab_middle_A": [{"Ru": -0.14, "Rh": -0.18}, {"Sn": 0.11, "Zn": -0.15}]}, "structure": {"cell": {"a": 6.195}, "sites": [["Ru", "4a", 0, 0, 0], ["Rh", "4b", 0.5, 0.5, 0.5], ["Zn", "4c", 0.25, 0.25, 0.25], ["Sn", "4d", 0.75, 0.75, 0.75]], "relaxed_in": "r²SCAN", "starting_structure": "a calculated one from the Alexandria database", "slab": {"atoms": 20, "thickness_A": 15.5, "surface_cell": {"a": 4.38, "b": 4.38, "gamma": 90.0}}}, "ground_state": {"method": "r²SCAN", "program": "dft", "energy_above_hull_meV_per_atom": 2, "magnetic_order": "none"}, "notes_on_the_results": {"notes": ["Another cut of this face gives 2.21 J/m².", "Another cut of this face gives 2.25 J/m²."]}, "run_times": {"this_property": ["The learned potential PET-OMat, first guess at the structure, which DFT may not use (4 atoms): 8 s on 4 vCPUs (AMD EPYC).", "The learned potential PET-OMat, screening and relaxations of candidate slabs, 3 runs (at most 112 atoms): from 17 s (1 face) to 58 s (8 faces) on 16 vCPUs (AMD EPYC), summing to 95 s.", "r²SCAN relaxation in a fixed cell, 6 runs (cell with vacuum): from 9 s (16 atoms, 81 k-points, 5 steps) to 2.0 min (40 atoms, 36 k-points, 6 steps) on 16 vCPUs, summing to 5.8 min.", "r²SCAN single point, 6 runs: from 24 s (20 atoms, 169 k-points, cell with vacuum) to 74 s (28 atoms, 117 k-points, cell with vacuum) on 16 vCPUs, summing to 4.5 min.", "r²SCAN single point, 5 runs: from 53 s (4 atoms, 3,549 k-points) to 2.1 min (8 atoms, 1,701 k-points) on 4 vCPUs (Intel Xeon), summing to 7.1 min.", "Together these used 3.6 vCPU-hours.", "These runs were for 6 cuts of its faces together."]}}